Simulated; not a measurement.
{"property": "adsorption energy", "adsorbate": "EtOH", "adsorbate_name": "ethanol", "adsorbate_formula": "C2H6O", "surface": "Pt(111), with a quarter layer of O in fcc hollows (2×2)", "series": ["Adsorption of water and the alcohols, ROH, on Pt(111), with a quarter layer of O in fcc hollows (2×2), changing the group R", "Adsorption of EtOH on metals with adsorbed O, changing the metal, with its usual cover of O"], "definition": "The energy of the slab with one adsorbate, less those of the relaxed clean slab and the free adsorbate, so that a negative one means binding. It has no zero-point, thermal or spin–orbit term.", "method": "Plane-wave PAW DFT, with a dipole correction and Gaussian smearing of 0.2 eV, extrapolated to none. r²SCAN+rVV10 relaxed the slabs at a cutoff of 570 eV with a shifted 2×2 mesh, and their energies are single points with a Γ-centred 3×3 mesh. rev-vdW-DF2 and vdW-DF2 each relaxed the lowest structure and its references again, with no search of its own (so a looser form may be lower in it) and with the slab scaled to its own lattice, at 510 eV (570 for vdW-DF2). The free adsorbate is in a box, at Γ with 0.01 eV of smearing, relaxed from a conformer that the learned potential OrbMol chose. The DFT code's cutoffs are the middle of a smooth edge, and its single points have its search for lower electronic states. The slab's runs have no spin.", "slab": "The slab was cut from the bulk crystal, with 4 atomic layers. The lowest 2 are held at the bulk's places. Its cell has 64 Pt and 4 O, and one adsorbate on one side, which is 0.94 per nm².", "search": "The learned potential PET-MAD with D3 and another learned potential proposed poses from 240 starts and 48 further moves. DFT took a few steps in 10 trials, and went on to relax 4. The search was for the whole molecule, and didn't look for its reactions, whose products may lie much lower. Starts were put in contact, so a barrier may lie between the gas and a structure here.", "known_errors": "This sort of face wasn't checked against measurements. On others r²SCAN+rVV10 mostly bound small adsorbates too strongly, with mean errors of 23% for atoms, radicals and CO on bare metals, 31% for other molecules there and 41% on bare conducting compounds. Against the RPA on its own structures, on Cu, Ru, Mo and TiN, r²SCAN+rVV10 bound molecules more strongly by 0.42 eV on average (44%, in 38 cases), and atoms and radicals by 0.45 eV (12%, in 17). rev-vdW-DF2 did so by 21% and 13%. In 70 random cases, two searches that were at least as thorough as this one differed by over 0.05 eV in five (by up to 1.2 eV, or about 50%), and in a sixth only one of them found a minimum with the molecule whole. So a lower structure is missed in a few per cent or more. In 25 cases, 1.3 to 2 times the area moved the energy by 0.02 eV on average (1%), and 0.19 at most. On ten metallic faces two more held layers moved CO's and O's energies by 0.06 eV on average (2%), and by 0.13 at most.", "adsorption_energy_eV": {"r²SCAN+rVV10": -0.88, "rev-vdW-DF2": -0.71, "vdW-DF2": -0.58}, "agreement": "The 3 functionals agree on the sign. They span 0.30 eV, or 34% of r²SCAN+rVV10's value.", "log10_of_the_desorption_rate_per_s": {"about": "Only an estimate, which takes the binding energy for the barrier. Its prefactor of 1e16 per second is assumed, and could be off by two or three powers of ten. Each 0.1 eV of error in the energy is about another, and r²SCAN+rVV10 mostly binds too strongly, so the true rate is probably higher, and may lie outside the range. A reaction may come first.", "150 °C": {"r²SCAN+rVV10": 6, "range_over_the_functionals": [6, 9]}, "300 °C": {"r²SCAN+rVV10": 8, "range_over_the_functionals": [8, 11]}}, "in_r²SCAN+rVV10": {"geometry": {"about": "A bond here is a distance within 0.4 Å of the sum of two covalent radii, or 0.3 Å with H.", "binding": "Its O is bonded to 1 Pt of the surface. It donates 1 hydrogen bond.", "bonds_to_the_surface": {"adsorbate O (which had bonds to 1 C and 1 H) to surface Pt": {"ang": [2.29], "bond_index_ICOBI": [0.18]}}, "hydrogen_bonds_ang": [{"adsorbate O–H···O": 2.12}], "height_of_its_lowest_O_over_the_outermost_O_ang": 1.05, "its_most_changed_bonds_free_and_adsorbed_ang": {"C–O": [[1.426, 1.456]], "O–H": [[0.96, 0.97]]}, "angles_free_and_adsorbed_deg": {"at its bonded O": [[108.3], [108.8]]}, "largest_move_in_the_slab_but_for_H_ang": {"Pt": 0.08}, "shortest_distance_to_its_periodic_images_ang": 7.96}, "parts_of_the_energy_eV": {"straining_the_slab": 0.06, "straining_the_adsorbate": 0.04, "joining_the_two_in_those_shapes": -0.98}, "rVV10's_term_within_the_whole_eV": -0.36, "bader_charges_e": {"net_on_the_adsorbate's_atoms": 0.12, "at_its_closest_bonds_before_and_after": {"adsorbate O (which had bonds to 1 C and 1 H)": [-1.11, -1.08], "surface Pt": [-0.06, 0.09]}}, "dipole_of_the_free_adsorbate_debye": 1.54, "work_function_clean_and_covered_eV": [5.89, 5.02], "d_band_centre_of_the_clean_site_from_the_fermi_level_eV": {"Pt": -2.42}, "other_relaxed_structures": [{"binding": "Its O is bonded to 1 Pt of the surface.", "closest_bonds": ["adsorbate O (which had bonds to 1 C and 1 H) to surface Pt, 2.27 Å"], "energy_from_the_same_zero_eV": -0.87}, {"binding": "Its O is bonded to 1 Pt of the surface. It donates 1 hydrogen bond.", "closest_bonds": ["adsorbate O (which had bonds to 1 C and 1 H) to surface Pt, 2.26 Å"], "energy_from_the_same_zero_eV": -0.85}, {"binding": "1 of its H is bonded to 1 Pt of the surface. It donates 1 hydrogen bond.", "closest_bonds": ["adsorbate H (which had bonds to 1 C) to surface Pt, 1.85 Å"], "energy_from_the_same_zero_eV": -0.69}], "structure": {"about": "In Å, from the slab's nearest atom, with z along the outward normal.", "cell_ang": [[11.102, 0.0, 0.0], [-5.551, 9.615, 0.0], [0.0, 0.0, 29.0]], "adsorbate": ["C -4.04 -2.61 2.31", "C -2.59 -2.31 2.05", "O -2.50 -1.25 1.05", "H -4.53 -2.98 1.41", "H -4.57 -1.71 2.65", "H -4.12 -3.38 3.07", "H -2.10 -1.93 2.95", "H -2.05 -3.18 1.69", "H -1.61 -0.87 1.08"], "nearest_atoms_of_the_slab": ["O 0.00 0.00 0.00", "Pt -2.74 -1.60 -1.20", "O -2.74 -4.81 -0.01", "Pt -4.18 -3.98 -1.16", "Pt -1.40 0.86 -1.20", "Pt 0.05 -1.65 -1.17", "Pt -5.53 -1.65 -1.14", "Pt -1.29 -3.98 -1.15", "O -5.51 0.02 -0.01", "Pt -4.09 0.86 -1.16", "Pt -6.86 -3.96 -1.13"]}}, "as_the_other_functionals_relaxed_it": {"rev-vdW-DF2": {"lattice_longer_by_percent": 0.7, "bond_from_its_O_to_Pt_ang": 2.33}, "vdW-DF2": {"lattice_longer_by_percent": 4.9, "binding": "Its O is near enough to the surface's Pt for a long or partial bond.", "distance_from_its_O_to_Pt_ang": 2.53}}, "orbital_levels_from_the_vacuum_eV": {"about": "An empty level within 1.2 eV of the vacuum is left out.", "r²SCAN+rVV10": {"free_adsorbate": {"highest_filled": -6.51}}}, "runs_below": "They are those on the slab with its adsorbate, and any that ran out of memory. The references' had like inputs, and are left out with their warnings. The first steps were stopped after six on purpose, which the DFT code can call a failure.", "run_times": ["relaxations with a learned potential, and not DFT (77 atoms): 17 s on one shared H100.", "search for poses with the learned potential PET-MAD-S 1.6.0 and D3 (77 atoms): 767 s on 16 vCPUs (Intel Xeon).", "r²SCAN+rVV10 first steps from several poses in the DFT code, 3 runs (77 atoms): 574 to 2,333 s each on 8 vCPUs (AMD EPYC, Intel Xeon).", "r²SCAN+rVV10 relaxation (77 atoms): 128 s on 8 vCPUs (AMD EPYC).", "r²SCAN+rVV10 single point, 4 runs (77 atoms): 389 to 733 s each on 8 vCPUs (AMD EPYC, Intel Xeon).", "rev-vdW-DF2 relaxation (77 atoms): 439 s on 8 vCPUs (AMD EPYC).", "rev-vdW-DF2 single point (77 atoms): 104 s on 8 vCPUs (AMD EPYC).", "vdW-DF2 relaxation (77 atoms): 415 s on 8 vCPUs (Intel Xeon).", "vdW-DF2 single point (77 atoms): 129 s on 16 vCPUs (AMD EPYC)."]}